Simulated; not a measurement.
{"formula": "Y2CoAl3", "space_group": "R-3m", "property": "magnetic ground state among collinear orders", "method": {"name": "r²SCAN", "program": "dft", "known_error": "On metals of V to Ni other than oxides and halides in our tests, it told rightly whether a magnet has a net moment or is an antiferromagnet in 82 of 96, made strong magnets' net moments 14% too large on average, and gave moments to 13 of 22 that have no magnetic order. Its competing phases and elements may have used any of our builds. Put on one zero, their energies agreed within 0.13 meV per atom in nine of ten, but about one magnetic run in fifty ended in another state."}, "notes": ["The moments are spins alone, and a site's is that within a sphere whose radius is about 0.4 of its atom's shortest bond.", "r²SCAN puts the magnetic metals Cr, Fe and Co too low in energy beside many of their compounds, so one that has been made can seem unstable, most of all where that element is among its competing phases.", "Plain r²SCAN's moments in the antiferromagnetic metals that we tested were about right where the measured ones are large, but 1 to 2 μB too high where those are about 2 μB or less. Plain r²SCAN also gives moments, small or large, to many metals that have no magnetic order."], "caution": "Some of these results are doubtful; see the notes after them.", "values": {"magnetic_order": "antiferromagnetic", "kind_of_order_is_decided_in_this_method": true, "net_moment_μB_per_formula_unit": 0.0, "site_moments_μB": {"Y": [0.04, -0.04], "Co": [1.53, -1.53]}, "list_of_orders": [{"order": "the ground state's order (spins opposed in 1/3 of the Co–Co pairs at 5.41 Å and 2/3 at 5.49 Å)", "energy_meV_per_magnetic_atom": -0.6}, {"order": "parallel spins", "energy_meV_per_magnetic_atom": 0}, {"order": "spins opposed in 1/6 of the Co–Co pairs at 5.41 Å and 1/3 at 5.49 Å", "energy_meV_per_magnetic_atom": 3.6}, {"order": "spins opposed in 1/3 of the Co–Co pairs at 5.41 Å and 1/3 at 5.49 Å", "energy_meV_per_magnetic_atom": 17.6}, {"order": "spins opposed in all of the Co–Co pairs at 5.41 Å and none at 5.49 Å", "energy_meV_per_magnetic_atom": 84}]}, "structure": {"cell": {"a": 5.476, "c": 13.165}, "sites": [["Y", "6c", 0, 0, 0.3747], ["Co", "3a", 0, 0, 0], ["Al", "9d", 0.5, 0, 0.5]], "relaxed_in": "r²SCAN", "starting_structure": "a calculated one from the Alexandria database"}, "ground_state": {"method": "r²SCAN", "program": "dft", "energy_above_hull_meV_per_atom": 32}, "notes_on_the_results": {"notes": ["By their coarse meshes of k-points, the list's energies can be several meV off.", "Another structure of this formula, one built by analogy with a form of Er₂CoAl₃, in space group P6_3/mmc, lies 19 meV per atom below the crystal.", "Spins are opposed in 1/3 of the Co–Co pairs at 5.41 Å and in 2/3 at 5.48 Å. The spins form alternating (101) layers, 4.5 Å apart.", "This is the lowest state found from seven collinear starts. The list's distances and energies, per Co, are from rougher runs with fewer k-points, on the structure relaxed from parallel spins. With the two compared states relaxed and with the full k-points, this state lies 5.7 meV per Co below parallel spins. The list leaves out further states, from +34 up."]}}